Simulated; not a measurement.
{"formula": "FrGeH3", "space_group": "Pmn2_1", "property": "relaxed structure and formation energy", "method": {"name": "r²SCAN+rVV10", "program": "dft", "known_error": "On layered crystals in our tests, it missed measured formation enthalpies by 0.08 eV per atom and volumes by 1.9% on average."}, "notes": ["A learned potential took the relaxation's first steps, and DFT finished it. No distortion of lower symmetry was looked for, except any that an order of spins or orbitals brings, so the crystal may be unstable against one.", "The values with spin–orbit coupling rest on a further run, with no atom moved. All the others leave it out.", "The hull is built from a list of measured and predicted phases of these elements, in the same method. Most of those were relaxed by a learned potential and then loosely by DFT, which in a few left the potential's cell as it was.", "The formation energy leaves out zero-point energy, which matters with so much hydrogen.", "A label such as H1 counts that element's sites, in the structure's order.", "Nearly all the compounds of Fr from which the hull is built are copies of like elements' compounds, so a missing competing phase is likelier than usual.", "Francium has no stable isotope, so this crystal is radioactive.", "The gap in r²SCAN+rVV10 is typically 20 to 30% too narrow, by our tests."], "caution": "Some of these results are doubtful; see the notes after them.", "values": {"formation_energy_eV_per_atom": -0.192, "energy_above_hull_meV_per_atom": 0, "band_gap_eV": 2.17, "gap_is_direct": true, "least_direct_gap_eV": 2.17, "density_g_per_cm3": 4.97, "volume_Å3_per_atom": 19.94, "magnetic_order": "none", "formation_energy_with_spin_orbit_eV_per_atom": -0.193, "band_gap_with_spin_orbit_eV": 2.16, "least_direct_gap_with_spin_orbit_eV": 2.16, "dimensions_of_bonding": 3, "is_polar": true, "nearest_neighbours_Å": {"Ge–H": 1.6, "Fr–H": 3.25}, "neighbours": {"Fr": "12 H at 3.25 to 3.48 Å", "Ge": "3 H at 1.60 Å [GeH₃ trigonal pyramid]", "H1": "1 Ge at 1.60 Å and 4 Fr (1 at 3.30, 2 at 3.40 and 1 at 3.41 Å)", "H2": "1 Ge at 1.60 Å and 4 Fr at 3.25 to 3.48 Å"}, "shortest_distances_of_other_pairs_Å": {"Fr–Ge": 3.9}, "lowest_mixture_of_other_formulas": [{"formula": "H2", "space_group": "I4/mmm", "share_of_atoms": 0.6, "formation_energy_eV_per_atom": -0.004, "structure_is_from": "the Materials Project"}, {"formula": "FrGe", "space_group": "P-43n", "share_of_atoms": 0.4, "formation_energy_eV_per_atom": -0.281, "structure_is_by_analogy": true}], "energy_above_that_mixture_meV_per_atom": -77}, "structure": {"cell": {"a": 6.584, "b": 4.661, "c": 6.496}, "sites": [["Fr", "2a", 0, 0.0014, 0], ["Ge", "2a", 0, 0.5252, 0.5062], ["H", "2a", 0, 0.1814, 0.5094], ["H", "4b", 0.1742, 0.5305, 0.3335]], "relaxed_in": "r²SCAN+rVV10", "before_relaxation": {"source": "a guess, made by putting other elements into another crystal's structure, with its cell estimated from like compounds, by learned potentials and a fit to DFT's volumes", "space_group": "Pmn2_1", "cell": {"a": 8.04, "b": 5.34, "c": 5.824}, "sites": [["Fr", "2a", 0, 0.2218, 0], ["Ge", "2a", 0, 0.7273, 0.4958], ["H", "2a", 0, 0.4284, 0.4958], ["H", "4b", 0.1408, 0.736, 0.301]]}}, "notes_on_the_results": {"notes": ["The crystal's relaxation moved far from the starting structure.", "The formation energy is relative to bcc Fr (a calculated form, as the solid has never been made), diamond Ge and H₂ molecules.", "Another structure of this formula, one built by analogy with a form of CsGeH₃, in space group Pmn2_1 too, lies 1 meV per atom above the crystal, which counts as a tie, and has nearly the same volume.", "No moments survive from a start with parallel spins.", "The band gap is direct, at Γ."]}, "run_times": {"relaxation_and_ground_state": ["The learned potential PET-MAD, first guess at the structure, which DFT may not use (10 atoms): 24 s on 4 vCPUs (AMD EPYC).", "r²SCAN+rVV10 single point, 3 runs (10 atoms): from 12 s (45 k-points) to 2.0 min (36 k-points, spin-polarised) on 4 vCPUs (Intel Xeon), summing to 2.9 min.", "r²SCAN+rVV10 relaxation, 2 runs (10 atoms): 62 s (48 k-points, 3 steps) and 5.3 min (36 k-points, 17 steps) on 4 vCPUs (Intel Xeon).", "r²SCAN+rVV10 single point with band energies (10 atoms, 48 k-points, bands at 87 k-points): 13 s on 16 vCPUs (Intel Xeon).", "r²SCAN+rVV10 single point with band energies, 2 runs (10 atoms, 48 k-points): 12 s (bands at 4 k-points) and 15 s (bands at 7 k-points) on 4 vCPUs (Intel Xeon).", "r²SCAN+rVV10+SOC single point with band energies (10 atoms, 45 k-points, bands at 14 k-points): 28 s on 16 vCPUs (Intel Xeon).", "Together these used 51 vCPU-minutes."]}}